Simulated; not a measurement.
{"formula": "Ba3TaP3O", "space_group": "Pnma", "property": "relaxed structure and formation energy", "method": {"name": "r²SCAN+rVV10", "program": "dft", "known_error": "On compounds with a large volume per atom in our tests, it missed measured formation enthalpies by 0.06 eV per atom and volumes by 1.7% on average. Its competing phases and elements may have used any of our builds. Put on one zero, their energies agreed within 0.13 meV per atom in nine of ten, but about one magnetic run in fifty ended in another state."}, "notes": ["A learned potential took the relaxation's first steps, and DFT finished it. No distortion of lower symmetry was looked for, except any that an order of spins or orbitals brings, so the crystal may be unstable against one.", "The values with spin–orbit coupling rest on a further run, with no atom moved. All the others leave it out.", "The hull is built from a list of measured and predicted phases of these elements, in the same method. Most of those were relaxed by a learned potential and then loosely by DFT, which in a few left the potential's cell as it was.", "In our tests the cohesive energies of 22 transition metals missed by 0.4 eV per atom on average, and a compound carries its elements' errors in proportion.", "A label such as Ba1 counts that element's sites, in the structure's order.", "The formation energy is relative to bcc Ba, bcc Ta, black P (measured enthalpies usually start from red P or else from white P, which lies higher) and O₂ molecules.", "Our list of phases has no other structure of this formula, so none was compared.", "The gap in r²SCAN+rVV10 is typically 20 to 30% too narrow, by our tests."], "structure": {"cell": {"a": 6.636, "b": 10.915, "c": 13.258}, "sites": [["Ba", "4c", 0.2246, 0.25, 0.1291], ["Ba", "8d", 0.2463, 0.5449, 0.3674], ["Ta", "4c", 0.1664, 0.25, 0.5454], ["P", "4c", 0.2269, 0.25, 0.3688], ["P", "8d", 0.2368, 0.5582, 0.1163], ["O", "4c", 0.3851, 0.25, 0.9468]], "relaxed_in": "r²SCAN+rVV10", "before_relaxation": {"source": "a guess, made by putting other elements into another crystal's structure, and relaxing or resizing it with learned potentials", "space_group": "Pnma", "cell": {"a": 6.644, "b": 10.963, "c": 13.309}, "sites": [["Ba", "4c", 0.2285, 0.25, 0.1297], ["Ba", "8d", 0.2438, 0.5439, 0.3696], ["Ta", "4c", 0.1673, 0.25, 0.5459], ["P", "4c", 0.2299, 0.25, 0.3702], ["P", "8d", 0.2348, 0.5595, 0.1162], ["O", "4c", 0.3865, 0.25, 0.9473]]}}, "values": {"formation_energy_eV_per_atom": -1.706, "energy_above_hull_meV_per_atom": 0, "cohesive_energy_eV_per_atom": 5.27, "band_gap_eV": 1.37, "gap_is_direct": false, "least_direct_gap_eV": 1.4, "density_g_per_cm3": 4.85, "volume_Å3_per_atom": 30.01, "magnetic_order": "none", "formation_energy_with_spin_orbit_eV_per_atom": -1.705, "band_gap_with_spin_orbit_eV": 1.37, "least_direct_gap_with_spin_orbit_eV": 1.4, "dimensions_of_bonding": 3, "is_polar": false, "nearest_neighbours_Å": {"Ta–O": 1.87, "Ta–P": 2.38, "Ba–O": 2.62}, "neighbours": {"Ba1": "1 O at 2.64 Å and 5 P at 3.18 to 3.37 Å [BaOP₅ octahedron, angles 67 to 114°]", "Ba2": "1 O at 2.62 Å and 5 P at 3.22 to 3.49 Å [BaOP₅ octahedron, angles 67 to 111°]", "Ta": "1 O at 1.87 Å and 3 P at 2.38 Å [TaOP₃, with angles of 103, 104, 110 and 123°]", "P1": "1 Ta at 2.38 Å and 5 Ba at 3.18 to 3.33 Å", "P2": "1 Ta at 2.38 Å and 5 Ba at 3.26 to 3.49 Å", "O": "1 Ta at 1.87 Å and 3 Ba (2 at 2.62 and 1 at 2.64 Å)"}, "shortest_distances_of_other_pairs_Å": {"Ba–Ta": 3.72}, "lowest_mixture_of_other_formulas": [{"formula": "Ba5P4", "space_group": "Cmce", "share_of_atoms": 0.544, "formation_energy_eV_per_atom": -1.291, "structure_is_from": "the Materials Project"}, {"formula": "Ba5Ta4O15", "space_group": "P-3m1", "share_of_atoms": 0.2, "formation_energy_eV_per_atom": -3.383, "structure_is_from": "the Materials Project"}, {"formula": "TaP", "space_group": "I4_1md", "share_of_atoms": 0.183, "formation_energy_eV_per_atom": -1.046, "structure_is_from": "the Materials Project"}, {"formula": "Ba3P4", "space_group": "Fdd2", "share_of_atoms": 0.073, "formation_energy_eV_per_atom": -1.186, "structure_is_from": "the Materials Project"}], "energy_above_that_mixture_meV_per_atom": -49}, "notes_on_the_results": {"notes": ["Through its 5 P and 1 O, Ba1 shares edges with 10 Ba and 1 Ta, and corners with 2 Ba (Ba–P–Ba 179°) and 4 Ta. Through its 5 P and 1 O, Ba2 shares edges with 8 Ba and 2 Ta, and corners with 6 Ba (Ba–O/P–Ba 117 to 175°) and 2 Ta. Through its 3 P and 1 O, Ta shares edges with 5 Ba, and corners with 8 Ba.", "The relaxed crystal is itself among the listed phases, one built by analogy with a form of Ba₃TaAs₃O.", "No moments survive from a start with parallel spins.", "The band gap is indirect, from Γ to a point near k = (0, 0.36, 0). At their nearest, the two edges' k-points lie 0.21 Å⁻¹ apart. The least direct gap lies at a point near k = (0, 0.25, 0). Here k is in the reciprocal axes of the conventional cell."]}, "run_times": {"relaxation_and_ground_state": ["The learned potential PET-MAD, first guess at the structure, which DFT may not use (32 atoms): 22 s on 4 vCPUs (AMD EPYC).", "r²SCAN+rVV10 single point, 2 runs (32 atoms): 21 s (12 k-points, spin-polarised) and 21 s (54 k-points) on 16 vCPUs (AMD EPYC).", "r²SCAN+rVV10 single point (32 atoms, 12 k-points): 30 s on 4 vCPUs (AMD EPYC).", "r²SCAN+rVV10 relaxation (32 atoms, 12 k-points, 5 steps): 22 s on 16 vCPUs (AMD EPYC).", "r²SCAN+rVV10 single point with band energies, 3 runs (32 atoms, 12 k-points): from 14 s (bands at 7 k-points) to 33 s (bands at 40 k-points) on 16 vCPUs (AMD EPYC), summing to 74 s.", "r²SCAN+rVV10+SOC single point with band energies (32 atoms, 12 k-points, bands at 13 k-points): 45 s on 16 vCPUs (AMD EPYC).", "Together these used 52 vCPU-minutes."]}}